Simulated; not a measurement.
{"formula": "K2LaBiS4", "space_group": "P2/m", "property": "Bader charges", "method": {"name": "r²SCAN+rVV10, with Bader's analysis of the density", "program": "our DFT code", "known_error": "In our tests on over 100 crystals, our DFT code's and VASP's mean charges of an element differed by 0.01 e in the median, and by about 0.3 e at most, in perchlorates, where our DFT code's match a calculation with all the electrons."}, "notes": ["Sites are numbered by element in the order of the structure's list, and are given only where an element's atoms differ by 0.05 e or more.", "A Bader charge is not an oxidation state: in a salt it's usually smaller, and in an alloy it also counts how the atoms share the space.", "Our own script averages the atoms' charges, and gives any maximum of the density on a bond between two like atoms of a non-metal or metalloid to those atoms.", "The values leave out spin–orbit coupling.", "The remaining notes are on the crystal's structure and ground state.", "Without spin–orbit coupling, the gap in r²SCAN+rVV10 of a compound of Pb, Bi or Po can be far wider than the real one, as it is in PbTe and Bi₂Te₃.", "With spin–orbit coupling a gap in r²SCAN+rVV10 is usually too narrow, so it needn't be nearer the real one than the gap without."], "values": {"mean_charges_e": {"K": 0.81, "La": 1.91, "Bi": 1.38, "S": -1.23}, "charges_of_unlike_sites_e": {"S1": -1.27, "S2": -1.18}, "mean_basin_volumes_Å3": {"K": 21.1, "La": 21.2, "Bi": 22.6, "S": 33.9}}, "structure": {"cell": {"a": 7.253, "b": 4.194, "c": 7.68, "beta": 108.34}, "sites": [["K", "1a", 0, 0, 0], ["K", "1e", 0.5, 0.5, 0], ["La", "1f", 0, 0.5, 0.5], ["Bi", "1g", 0.5, 0, 0.5], ["S", "2m", 0.2419, 0, 0.7133], ["S", "2n", 0.2661, 0.5, 0.2868]], "relaxed_in": "r²SCAN+rVV10", "starting_structure": "a calculated one from the Alexandria database"}, "ground_state": {"method": "r²SCAN+rVV10", "program": "our DFT code", "energy_above_hull_meV_per_atom": 0, "magnetic_order": "none"}, "run_times": {"this_property": ["Our DFT code, r²SCAN+rVV10 single point with Bader charges (8 atoms, 168 k-points): 27 s on 4 vCPUs (Intel Xeon)."]}}